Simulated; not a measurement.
{"formula": "CaMnGe2O7", "space_group": "C2", "property": "magnetic ground state among collinear orders", "method": {"name": "r²SCAN+U (U = 1.7 eV on Mn)", "program": "dft", "known_error": "On oxides and halides with a U in our tests, it told rightly whether a magnet has a net moment or is an antiferromagnet in 158 of 184, missed measured ordered moments by 0.3 μB on average, and gave an order to 10 of 11 that really have none. Its competing phases and elements may have used one too. Put on one zero, their energies agreed within 0.13 meV per atom in nine of ten, but about one magnetic run in fifty ended in another state."}, "notes": ["The moments are spins alone, and a site's is that within a sphere whose radius is about 0.4 of its atom's shortest bond.", "In our tests on oxides, the gap in r²SCAN with a U missed measured ones by 0.5 eV on average, and was about as often too wide as too narrow."], "caution": "Some of these results are doubtful; see the notes after them.", "structure": {"cell": {"a": 6.794, "b": 8.246, "c": 4.703, "beta": 99.88}, "sites": [["Ca", "2a", 0, 0, 0], ["Mn", "2a", 0, 0.599, 0], ["Ge", "4c", 0.2238, 0.2663, 0.4265], ["O", "2b", 0, 0.1752, 0.5], ["O", "4c", 0.1113, 0.7757, 0.2464], ["O", "4c", 0.1796, 0.4443, 0.2268], ["O", "4c", 0.2081, 0.6077, 0.786]], "relaxed_in": "r²SCAN+U (U = 1.7 eV on Mn)", "starting_structure": "a calculated one from the Alexandria database"}, "values": {"magnetic_order": "ferromagnetic", "kind_of_order_is_decided_in_this_method": false, "net_moment_μB_per_formula_unit": 3.0, "magnetisation_T": 0.27, "site_moments_μB": {"Mn": 2.61}, "list_of_orders": [{"order": "parallel spins", "energy_meV_per_magnetic_atom": 0}, {"order": "spins opposed in all of the Mn–Mn pairs at 4.70 Å and all at 5.34 Å", "energy_meV_per_magnetic_atom": 0.0}, {"order": "spins opposed in all of the Mn–Mn pairs at 4.70 Å and half at 5.34 Å", "energy_meV_per_magnetic_atom": 0.6}, {"order": "spins opposed in all of the Mn–Mn pairs at 4.70 Å and none at 5.34 Å", "energy_meV_per_magnetic_atom": 0.9}]}, "ground_state": {"method": "r²SCAN+U", "program": "dft", "energy_above_hull_meV_per_atom": 84}, "notes_on_the_results": {"notes": ["By their coarse meshes of k-points, the list's energies can be several meV off.", "The magnetic order is undecided, since the lowest states are too close to rank with confidence. One of them has opposed spins and no net moment, and the values are for another.", "This is the lowest state found from eight collinear starts. The list's distances and energies, per Mn, are from rougher runs with fewer k-points, on the structure relaxed from parallel spins. With the full k-points, and relaxed only where that promised a gain, the best other state lies within 0.1 meV per Mn of it. In the rougher runs, an opposed order at +0.9 meV per Mn has a gap in r²SCAN+U that is 0.31 eV wider than parallel spins'. The list leaves out further states, from +1.2 up."]}}